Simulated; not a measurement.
{"material": "amorphous SiO₂/largely crystalline HfO₂ with an oxide layer of 50% Lu and 50% Pm", "family": "dipole layers between amorphous silica and largely crystalline hafnia", "design": {"dopant": "Lu", "codopant": "Pm", "share": 50}, "added_cations_1e14_per_cm2": {"Lu": 3.63, "Pm": 3.63}, "method": "Learned potentials made this structure. NEP89 quenched the two films, and PET-MAD relaxed them, and then, with every mass set to 25 u, melted the middle of the stack at 5000 K, held it at 3200 K for 4.5 ps, cooled it to 1400 K in 9 ps and then to 100 K, and relaxed it. r²SCAN in our DFT code at 500 eV (PAW, Γ point, dipole correction) then relaxed it for up to 12 steps, towards 0.12 eV/Å. Atoms tagged 0 stayed where the potentials put them, and those tagged 2 moved as one body. The undoped stacks' and crystalline oxides' values were calculated beforehand in our DFT code, with the same PAW files. A threshold shift is the vacuum step of a blank, which is the same stack with a layer of HfO₂, less this stack's. The learned potential is poor for open 4f shells, so it melted La in place of Pm, and only the DFT relaxation tells the two apart. There Pm is trivalent, with its 4f electrons held in the core, so their levels are left out of the gap.", "check_against_measurements": "This method missed its check: for six elements, differences between mean shifts were 0.32 V off, where 0.25 was allowed and predicting no change gives 0.44. That supports a large change's direction, and not its size. The other quantities are unchecked. No measured shift was compared for Lu. No measured shift was compared for Pm.", "limits": "There is no silicon channel, gate metal or fixed charge, and the layer was put at the interface by hand. The potentials have no explicit long-range electrostatics. PET-MAD's energies favour large dipoles more than r²SCAN's do, so it probably exaggerates differences between layers. The slab's free faces can set its gap. The melt's height is fixed by an assumed volume for each oxide, which the added thickness mostly repeats.", "note": "This is one small glass. Its step scatters from glass to glass by 0.6 to 1.2 V, depending on the layer, so only the mean of many is a prediction. A state's shares are as our DFT code divides it among the atoms, and another division would give other shares.", "caution": "Some of these results are doubtful; see the notes after them.", "zero_of_the_shifts": "The blank only adds HfO₂ to HfO₂, which should shift nothing, yet its vacuum step lies 0.26 ± 0.05 V from that of the stack with no layer, for an unknown cause. So the zero of these shifts is unsure by about that much, and those from the blank were mostly more negative than the measured ones.", "threshold_shift_of_all_cells_V": {"mean": -0.48, "standard_error": 0.073, "cells": 127, "mean_from_the_stack_with_no_layer": -0.215}, "r2SCAN": {"vacuum_step_hafnia_less_silica_eV": -0.015, "slab_gap_eV": 3.989, "highest_filled_state_shares": {"O": 0.95, "Si": 0.0, "Hf": 0.05, "Pm": 0.0, "Lu": 0.0}, "lowest_empty_state_shares": {"O": 0.57, "Si": 0.08, "Hf": 0.22, "Pm": 0.1, "Lu": 0.03}, "threshold_shift_V": -0.781, "largest_force_left_eV_per_angstrom": 0.169, "dopants": {"Lu": {"effective_coordination_number": 5.58, "oxygen_bond_angstrom": 2.244, "share_of_its_oxygens_on_Si": 0.47, "share_of_its_oxygens_on_Hf": 0.53}, "Pm": {"effective_coordination_number": 5.17, "oxygen_bond_angstrom": 2.373, "share_of_its_oxygens_on_Si": 0.38, "share_of_its_oxygens_on_Hf": 0.67}}, "Si_O_Si_bridges": 42, "oxygens_on_one_Si": 12, "O_O_bonds": 0}, "structure_from_the_learned_potentials": {"cell_angstrom": [10.5, 10.5, 29.0], "elements": "O Si O O Si O O O Si O O O Si Si O O Si O O Si Si Si O O O O O O O Si Si O O Si O Si Si O Si O O O O O O O Si O O Si O Si O Si O Si O O O Si O O O Si O O Si Si O O O O O O Hf O O Hf O Hf O Hf O O Hf O O O O O O Hf O O Hf Hf O O Hf O Hf O O O O O O Hf Hf Hf O Hf O Hf Hf O Hf O O O O Hf O O O Hf Hf O O Hf O O O Hf O O Hf O O O Hf O O O O O Pm O O O O Pm O Lu Lu O O O Pm Pm Lu Lu O O", "tags": "11101001111001111000000001101101110011010000100011111010011010010000101122212222121121212211212111112211211111222112112211221221122212111222122111111111111111111111", "positions_angstrom": [[0.398, 8.796, 12.369], [9.53, 9.546, 11.961], [5.98, 6.165, 8.992], [5.727, 4.44, 7.277], [6.426, 6.462, 15.062], [9.86, 3.636, 5.877], [4.069, 10.345, 7.615], [7.339, 7.758, 10.347], [9.052, 2.021, 11.178], [6.799, 3.851, 9.691], [5.764, 6.165, 11.91], [3.89, 1.062, 5.273], [5.192, 7.603, 6.061], [4.145, 2.305, 12.688], [0.759, 5.01, 10.041], [3.178, 5.834, 9.154], [1.587, 6.196, 9.294], [2.062, 2.992, 5.626], [9.553, 6.292, 6.035], [6.739, 4.906, 8.434], [4.602, 10.347, 6.07], [10.162, 10.208, 6.503], [0.714, 2.523, 7.813], [4.682, 3.587, 5.189], [3.867, 2.398, 7.532], [8.462, 9.182, 13.08], [9.003, 2.086, 9.542], [0.279, 1.008, 5.705], [7.39, 2.016, 11.407], [8.343, 8.528, 9.353], [3.622, 2.554, 5.912], [1.504, 7.529, 10.265], [2.597, 1.87, 12.163], [5.904, 7.641, 11.205], [6.201, 0.14, 6.238], [4.479, 6.776, 8.905], [1.814, 8.392, 11.624], [0.749, 1.333, 10.201], [4.22, 1.172, 8.557], [3.213, 1.225, 9.742], [7.399, 4.626, 5.301], [4.439, 8.884, 5.363], [8.222, 4.952, 7.748], [5.248, 6.187, 5.266], [5.694, 1.446, 9.238], [1.017, 6.368, 7.742], [5.783, 4.693, 5.684], [9.318, 7.638, 8.37], [9.466, 5.754, 11.933], [0.225, 4.831, 11.598], [2.362, 9.895, 11.287], [2.175, 0.942, 10.89], [9.512, 0.746, 12.124], [8.778, 4.847, 6.201], [5.804, 8.878, 12.216], [7.301, 9.563, 6.74], [8.658, 9.953, 5.962], [9.893, 3.287, 11.75], [2.84, 7.725, 12.669], [10.303, 7.266, 7.126], [4.976, 2.911, 11.37], [10.142, 0.188, 8.057], [4.367, 7.405, 7.431], [6.165, 2.513, 10.356], [7.586, 9.566, 8.343], [0.325, 8.695, 6.472], [10.347, 1.604, 8.824], [0.586, 2.57, 6.198], [4.081, 3.55, 13.719], [6.732, 8.081, 6.338], [9.266, 9.386, 10.385], [4.634, 7.837, 10.121], [8.543, 9.581, 21.797], [5.043, 6.858, 21.996], [1.544, 8.333, 23.382], [6.799, 0.31, 20.175], [3.285, 1.937, 23.806], [10.29, 0.496, 22.276], [5.036, 4.329, 21.799], [10.29, 5.745, 22.283], [10.423, 8.532, 19.392], [5.046, 8.332, 23.386], [3.23, 5.37, 20.112], [4.934, 6.974, 14.658], [6.791, 0.494, 22.283], [4.806, 5.314, 17.727], [6.789, 1.934, 23.811], [6.87, 5.294, 20.094], [10.293, 9.628, 23.749], [1.541, 6.858, 21.994], [3.232, 0.401, 20.167], [8.641, 4.304, 19.625], [1.54, 1.609, 21.99], [10.175, 5.724, 20.101], [8.537, 3.081, 23.387], [1.503, 9.776, 19.591], [1.132, 6.302, 18.093], [1.864, 3.938, 17.561], [6.902, 0.191, 16.668], [4.941, 0.988, 13.18], [1.538, 3.08, 23.383], [6.796, 9.628, 23.759], [5.644, 9.795, 17.971], [4.008, 1.246, 17.424], [3.293, 7.188, 23.806], [7.964, 7.868, 18.922], [0.008, 3.223, 19.527], [4.973, 0.77, 19.288], [2.58, 0.181, 16.657], [5.058, 4.637, 19.581], [10.29, 1.933, 23.807], [3.291, 5.745, 22.281], [8.542, 6.859, 21.995], [9.879, 1.639, 18.355], [1.406, 4.738, 19.424], [8.54, 1.611, 21.993], [1.027, 5.294, 16.324], [9.806, 2.126, 16.453], [3.295, 9.63, 23.757], [10.294, 7.186, 23.81], [9.949, 7.432, 16.22], [9.647, 7.05, 18.242], [5.048, 9.579, 21.801], [5.041, 1.607, 21.997], [1.09, 0.511, 18.007], [8.544, 8.332, 23.383], [6.79, 5.744, 22.284], [8.474, 10.207, 15.396], [2.757, 8.997, 18.251], [3.29, 0.495, 22.28], [6.781, 4.376, 23.76], [1.547, 9.58, 21.796], [3.318, 9.147, 15.618], [5.037, 3.082, 23.385], [6.491, 2.064, 16.316], [10.176, 0.415, 20.152], [8.461, 9.569, 19.723], [8.532, 4.331, 21.802], [6.795, 7.184, 23.811], [1.538, 4.329, 21.8], [8.564, 8.26, 15.035], [10.283, 4.376, 23.756], [3.286, 4.38, 23.757], [8.163, 2.56, 14.044], [6.99, 7.534, 16.192], [2.666, 5.483, 15.328], [0.198, 2.357, 14.339], [6.518, 4.86, 15.294], [6.032, 9.934, 14.994], [10.144, 4.42, 15.212], [2.122, 1.504, 15.286], [7.582, 4.785, 12.697], [8.129, 2.785, 18.498], [7.21, 0.63, 13.593], [4.423, 9.229, 13.76], [8.942, 5.178, 17.792], [7.635, 6.744, 13.968], [5.109, 2.762, 19.16], [4.276, 3.4, 16.332], [4.437, 7.793, 17.191], [3.37, 5.663, 13.353], [8.162, 3.539, 16.245], [1.488, 4.831, 12.582], [8.515, 0.108, 18.018]]}, "structure_after_r2SCAN": {"cell_angstrom": [10.5, 10.5, 29.0], "elements": "O Si O O Si O O O Si O O O Si Si O O Si O O Si Si Si O O O O O O O Si Si O O Si O Si Si O Si O O O O O O O Si O O Si O Si O Si O Si O O O Si O O O Si O O Si Si O O O O O O Hf O O Hf O Hf O Hf O O Hf O O O O O O Hf O O Hf Hf O O Hf O Hf O O O O O O Hf Hf Hf O Hf O Hf Hf O Hf O O O O Hf O O O Hf Hf O O Hf O O O Hf O O Hf O O O Hf O O O O O Pm O O O O Pm O Lu Lu O O O Pm Pm Lu Lu O O", "tags": "11101001111001111000000001101101110011010000100011111010011010010000101122212222121121212211212111112211211111222112112211221221122212111222122111111111111111111111", "positions_angstrom": [[0.217, 8.892, 12.329], [9.387, 9.715, 11.947], [5.982, 6.173, 8.98], [5.727, 4.44, 7.277], [5.955, 6.721, 15.069], [9.86, 3.636, 5.877], [4.069, 10.345, 7.615], [7.297, 7.835, 10.358], [8.959, 2.128, 11.102], [6.783, 3.875, 9.692], [5.688, 6.268, 11.85], [3.89, 1.062, 5.273], [5.192, 7.603, 6.061], [3.977, 2.469, 12.64], [0.706, 5.082, 10.022], [3.151, 5.879, 9.195], [1.558, 6.259, 9.302], [2.062, 2.992, 5.626], [9.553, 6.292, 6.035], [6.739, 4.906, 8.434], [4.602, 10.347, 6.07], [10.162, 10.208, 6.503], [0.714, 2.523, 7.813], [4.682, 3.587, 5.189], [3.867, 2.398, 7.532], [8.204, 9.425, 12.964], [8.988, 2.143, 9.474], [0.279, 1.008, 5.705], [7.309, 1.974, 11.306], [8.34, 8.551, 9.363], [3.622, 2.554, 5.912], [1.408, 7.64, 10.204], [2.494, 2.058, 12.037], [5.827, 7.75, 11.172], [6.201, 0.14, 6.238], [4.479, 6.776, 8.905], [1.624, 8.488, 11.594], [0.711, 1.348, 10.188], [4.22, 1.172, 8.557], [3.183, 1.145, 9.715], [7.399, 4.626, 5.301], [4.439, 8.884, 5.363], [8.222, 4.952, 7.748], [5.248, 6.187, 5.266], [5.669, 1.484, 9.232], [1.017, 6.368, 7.742], [5.783, 4.693, 5.684], [9.318, 7.638, 8.37], [9.333, 5.932, 11.768], [0.064, 4.95, 11.536], [2.278, 9.983, 11.397], [2.13, 1.001, 10.879], [9.461, 0.915, 12.101], [8.778, 4.847, 6.201], [5.621, 8.986, 12.159], [7.301, 9.563, 6.74], [8.658, 9.953, 5.962], [9.725, 3.43, 11.679], [2.628, 7.784, 12.62], [10.303, 7.266, 7.126], [4.91, 2.996, 11.349], [10.142, 0.188, 8.057], [4.367, 7.405, 7.431], [6.09, 2.572, 10.345], [7.586, 9.566, 8.343], [0.325, 8.695, 6.472], [10.347, 1.604, 8.824], [0.586, 2.57, 6.198], [3.879, 3.69, 13.672], [6.732, 8.081, 6.338], [9.194, 9.513, 10.36], [4.61, 7.908, 10.044], [7.858, 10.1, 21.583], [4.358, 7.378, 21.782], [0.859, 8.852, 23.168], [6.126, 0.828, 19.94], [2.6, 2.456, 23.592], [9.605, 1.015, 22.062], [4.351, 4.848, 21.586], [9.605, 6.264, 22.069], [9.795, 8.98, 19.175], [4.36, 8.851, 23.173], [2.557, 5.904, 19.918], [4.503, 7.229, 14.523], [6.106, 1.014, 22.069], [4.219, 5.875, 17.574], [6.104, 2.453, 23.597], [6.188, 5.771, 19.893], [9.608, 10.147, 23.535], [0.856, 7.377, 21.78], [2.592, 0.921, 19.933], [7.966, 4.78, 19.43], [0.855, 2.128, 21.776], [9.5, 6.209, 19.892], [7.852, 3.6, 23.173], [0.909, 10.17, 19.368], [0.416, 6.61, 17.763], [1.337, 4.2, 17.592], [6.455, 0.668, 16.509], [4.698, 1.125, 13.17], [0.852, 3.599, 23.169], [6.111, 10.147, 23.545], [5.095, 10.31, 17.73], [3.38, 1.686, 17.112], [2.608, 7.708, 23.592], [7.306, 8.36, 18.781], [-0.66, 3.705, 19.41], [4.314, 1.276, 19.017], [2.022, 0.46, 16.433], [4.376, 5.143, 19.397], [9.604, 2.453, 23.593], [2.606, 6.264, 22.067], [7.857, 7.378, 21.781], [9.376, 2.097, 18.237], [0.736, 5.202, 19.309], [7.855, 2.13, 21.78], [0.68, 5.414, 16.201], [9.362, 2.645, 16.357], [2.61, 10.15, 23.544], [9.609, 7.705, 23.596], [9.163, 8.286, 16.169], [8.964, 7.54, 18.004], [4.363, 10.098, 21.587], [4.356, 2.126, 21.783], [0.53, 0.9, 17.81], [7.859, 8.851, 23.17], [6.105, 6.263, 22.07], [8.086, 10.904, 15.136], [2.216, 9.383, 18.08], [2.605, 1.014, 22.066], [6.096, 4.896, 23.547], [0.862, 10.099, 21.582], [3.028, 9.496, 15.469], [4.352, 3.602, 23.172], [5.988, 2.47, 16.06], [9.549, 0.872, 19.959], [7.822, 10.055, 19.536], [7.846, 4.85, 21.589], [6.11, 7.704, 23.598], [0.852, 4.848, 21.586], [7.789, 8.847, 14.92], [9.598, 4.896, 23.543], [2.601, 4.899, 23.544], [7.732, 3.029, 13.811], [6.352, 7.787, 16.229], [2.393, 5.462, 15.28], [-0.403, 2.611, 14.263], [5.958, 5.124, 15.293], [5.888, 9.974, 14.881], [9.685, 4.824, 15.039], [1.331, 1.449, 14.932], [7.5, 5.174, 12.741], [7.555, 3.22, 18.296], [6.903, 1.047, 13.448], [4.124, 9.353, 13.612], [8.191, 5.662, 17.61], [7.239, 7.001, 14.057], [4.458, 3.293, 18.803], [3.994, 3.831, 16.299], [4.066, 8.265, 17.071], [3.125, 5.76, 13.342], [7.699, 4.0, 16.164], [1.262, 4.933, 12.585], [7.976, 0.589, 17.825]]}, "notes_on_the_results": {"known_limit": "Where our DFT code holds a lanthanide's 4f shell in the core, it uses pslibrary's PAW files with an added f projector. That projector was set by agreement with VASP, so a repeat in VASP isn't wholly independent. "}, "run_times": ["melt and quench of 2 cells with the learned potential PET-MAD, 64 runs (164 atoms): 2,799 to 5,466 s each on 4 vCPUs (AMD EPYC, Intel Xeon).", "r²SCAN relaxation in our DFT code, 128 runs (164 atoms): 192 to 1,588 s each on 16 vCPUs (AMD EPYC, Intel Xeon).", "HSE06 single point in our DFT code, 4 runs (164 atoms): 889 to 1,066 s each on 16 vCPUs (Intel Xeon)."]}